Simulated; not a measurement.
{"formula": "NaGdMgWO6", "space_group": "P2_1", "property": "altermagnetism and spin splitting", "method": {"name": "r²SCAN", "program": "dft", "known_error": "Its classing of a given order agreed with a second analysis for all 137 antiferromagnets in our tests, and r²SCAN overstated the largest splitting by 40% in the one metal that we set against photoemission (Yang et al., arXiv:2405.12575)."}, "notes": ["These values belong to the calculated collinear order, which may well not be the real one, and another order would have others.", "A mean splitting is over a k-mesh with points where symmetry allows no splitting, which in our tests made it typically 5% too low, and can hide most of a small one.", "The remaining notes are on the crystal's structure and ground state.", "In a wide-gap oxide of Ti, V, Nb, Ta, Mo or W, the gap in r²SCAN is typically 0 to 15% below the measured edge of absorption, by our tests.", "r²SCAN can choose the wrong magnetic order, or give one to a crystal that really has none."], "caution": "Some of these results are doubtful; see the notes after them.", "values": {"is_altermagnet": true, "largest_spin_moment_within_a_sphere_μB": 6.86, "wave_type": "d", "mean_splitting_in_the_top_1_eV_of_filled_states_eV": 0.015, "mean_splitting_in_the_bottom_1_eV_of_empty_states_eV": 0.009, "largest_splitting_in_those_filled_states_eV": 0.075, "is_clearly_below_other_sorts_of_order": false, "best_other_order_less_best_altermagnet_meV_per_magnetic_atom": 0.0}, "structure": {"cell": {"a": 5.378, "b": 5.506, "c": 7.813, "beta": 90.31}, "sites": [["Na", "2a", 0.2467, 0, 0.001], ["Gd", "2a", 0.2618, 0.0876, 0.5005], ["Mg", "2a", 0.2504, 0.5377, 0.7537], ["W", "2a", 0.2409, 0.5318, 0.2348], ["O", "2a", 0.0465, 0.217, 0.7784], ["O", "2a", 0.0699, 0.2359, 0.2174], ["O", "2a", 0.1552, 0.5037, 0.4949], ["O", "2a", 0.3272, 0.5586, 0.011], ["O", "2a", 0.4466, 0.8073, 0.3087], ["O", "2a", 0.4699, 0.8311, 0.6914]], "relaxed_in": "r²SCAN", "starting_structure": "a calculated one from the Open Quantum Materials Database"}, "ground_state": {"method": "r²SCAN", "program": "dft", "energy_above_hull_meV_per_atom": 0, "magnetic_order": "antiferromagnetic"}, "notes_on_the_results": {"notes": ["In the calculated order, spins are opposed in all of the Gd–Gd pairs at 3.76 Å and in all at 3.94 Å. The real crystal's pattern can be another.", "It is an altermagnet, of d-wave type. No translation or inversion takes one spin's atoms to the other's, but a twofold screw rotation does. So the two spins' bands are split, with a sign that changes across two surfaces through Γ. Of the orders that were searched, the best that isn't an altermagnet lies within 0.5 meV per Gd of it, which is too close to rank. That compares the best order of each sort on the structure and k-points of the search's rougher runs, and so leaves out what each gains by relaxing. The two oppose about the same shares of the near pairs of spins, so a list of orders by those shares may show them as one. An order that alternates from cell to cell is no altermagnet. For each of the 7 distinct ways to double the cell, the one that is most like this order was also run, with no atom moved from this order's own relaxed structure. The lowest of those, which alternates across the (001) planes, lies within 0.5 meV per Gd of it, which is too close to rank. The energy that is given for the best other order counts the lowest of the doubled cells too.", "The splittings leave out spin–orbit coupling, and are between each band and the same band of the other spin at its k-point. The largest splitting found in the top 1 eV of the filled states is 0.075 eV, between −0.75 and −0.68 eV from the valence top, at a point near k = (0.1, 0.08, 0.38). Bands are paired in order of energy, which understates a splitting where they cross. Here k is in the reciprocal axes of the conventional cell."]}, "run_times": {"this_property": ["r²SCAN single point, 8 runs (spin-polarised): from 21 s (20 atoms, 96 k-points) to 65 s (40 atoms, 48 k-points) on 16 vCPUs (AMD EPYC), summing to 6.8 min."]}}